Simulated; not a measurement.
{"formula": "C5H9LiO2", "space_group": "P2_1/c", "property": "band gap", "method": {"name": "HSE06, without phonons or spin–orbit coupling, but for the values that name the coupling", "program": "dft"}, "notes": ["Coordinates of k are in the reciprocal axes of the conventional cell."], "values": {"band_gap_eV": 7.08, "gap_type": "direct", "valence_top_at": "zone-boundary point k = (0.5, 0, 0)", "conduction_bottom_at": "zone-boundary point k = (0.5, 0, 0)", "least_direct_gap_eV": 7.08, "band_gap_with_spin_orbit_eV": 7.08}, "structure": {"cell": {"a": 14.182, "b": 4.891, "c": 8.311, "beta": 96.84}, "sites": [["Li", "4e", 0.0036, 0.0998, 0.1459], ["H", "4e", 0.1488, 0.1551, 0.4063], ["H", "4e", 0.214, 0.196, 0.5954], ["H", "4e", 0.2235, 0.7984, 0.8695], ["H", "4e", 0.2825, 0.7142, 0.566], ["H", "4e", 0.3143, 0.1056, 0.291], ["H", "4e", 0.3687, 0.1414, 0.4902], ["H", "4e", 0.3898, 0.6336, 0.2802], ["H", "4e", 0.4481, 0.6897, 0.4769], ["H", "4e", 0.4754, 0.6034, 0.8143], ["C", "4e", 0.1027, 0.5948, 0.0889], ["C", "4e", 0.182, 0.0401, 0.5118], ["C", "4e", 0.2563, 0.6573, 0.9621], ["C", "4e", 0.3397, -0.0106, 0.4005], ["C", "4e", 0.4178, 0.7077, 0.8657], ["O", "4e", 0.0584, 0.047, 0.6832], ["O", "4e", 0.083, 0.6587, 0.5561]], "relaxed_in": "r²SCAN+rVV10", "starting_structure": "a measured one from the Crystallography Open Database"}, "ground_state": {"method": "r²SCAN+rVV10", "program": "dft", "energy_above_hull_meV_per_atom": 51, "band_gap_eV": 5.7, "magnetic_order": "none"}, "notes_on_the_results": {"notes": ["Spin–orbit coupling doesn't change the gap in r²SCAN on this structure, and so is taken not to change HSE06's.", "The remaining notes are on the crystal's structure and ground state.", "Its volume ends 9% smaller and its cell's c ends 6% shorter than in the measured structure from which it began. The calculation leaves out thermal and zero-point expansion."], "on_the_method": {"known_error": "In our tests on 19 crystals other than halides to which it gave over 6 eV, HSE06 missed the measured gap, mostly an edge of absorption, by 0.65 eV on average, and was usually too narrow."}}, "run_times": {"this_property": ["HSE06 single point with band energies (68 atoms, 12 k-points, bands at 6 k-points): 36 s on 16 vCPUs (AMD EPYC).", "r²SCAN single point, 2 runs (68 atoms): 9 s (18 k-points) and 15 s (80 k-points) on 16 vCPUs (AMD EPYC).", "r²SCAN single point with band energies, 2 runs (68 atoms, 18 k-points): 7 s (bands at 5 k-points) and 17 s (bands at 54 k-points) on 16 vCPUs (AMD EPYC).", "r²SCAN+SOC single point with band energies (68 atoms, 18 k-points, with a search for the band edges over many further k-points): 26 s on 16 vCPUs (AMD EPYC).", "Together these used 29 vCPU-minutes.", "Of these, the runs added for a study of the band edges with spin–orbit coupling (methods run: r²SCAN, r²SCAN+SOC) used 20 vCPU-minutes.", "A calculation may also rest on runs that weren't added for it."]}}